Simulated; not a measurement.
{"formula": "MnRh3Pt", "space_group": "P2_1/m", "property": "orbital make-up of the electronic states", "method": {"name": "r²SCAN, with Löwdin's projections of the states", "program": "our DFT code", "known_error": "In our tests on 61 crystals, our DFT code and VASP agreed within 0.05 eV on a centre and 1 point on a share nine times in ten, but another choice of orbitals often changes a share by 10 to 60% of itself, and typically moves a centre by 0.1 eV, or by 0.3 for an early metal's d and 0.7 for a metal's p."}, "notes": ["Our DFT code projects the states on free atoms' orbitals, made orthogonal by Löwdin's method, and our own script averages over energy, so counts and shares are approximate.", "A shell's centre is the mean energy of the middle 80% of its filled states, over all its element's atoms, and its marks are the means around their 10% and 90% points. Its count includes its share of the bonds, so a formally empty shell has one too.", "Energies are from the Fermi level, and states are counted down to −12 eV. A shell may have gaps between its marks, so its centre is a mean and needn't be a level. Weight in a distant band can pull a mark far out, and the centre too.", "Densities of states are of both spins, and are converged to about 5%, except beside narrow peaks and in dips. Those at the Fermi level are averaged over about 0.1 eV, so beside a steep edge they take in its tail.", "The rest of the states lies in shells that aren't named, such as most elements' outer s, or in no orbital, as between the atoms. Most metals' empty p shells aren't projected on, so their neighbours' counts and shares take in part of that weight.", "These states are calculated without spin–orbit coupling, which would split Pt 5d.", "The remaining notes are on the crystal's structure and ground state.", "r²SCAN can give a metal moments that are too large, or that the real one lacks, and can choose the wrong order."], "structure": {"cell": {"a": 6.015, "b": 3.85, "c": 6.067, "beta": 90.3}, "sites": [["Mn", "2e", 0.0534, 0.25, 0.3445], ["Rh", "2e", 0.2433, 0.25, 0.7537], ["Rh", "2e", 0.4512, 0.25, 0.1459], ["Rh", "2e", 0.8494, 0.25, 0.9567], ["Pt", "2e", 0.6603, 0.25, 0.5479]], "relaxed_in": "r²SCAN", "starting_structure": "a calculated one from the Alexandria database"}, "values": {"filled_shells": {"Mn 3d": {"electrons_per_atom": 5.5, "centre_eV": -3.01, "lower_mark_eV": -5.1, "upper_mark_eV": -1.0}, "Rh 4d": {"electrons_per_atom": 8.2, "centre_eV": -2.9, "lower_mark_eV": -5.4, "upper_mark_eV": -0.6}, "Pt 5d": {"electrons_per_atom": 8.9, "centre_eV": -3.75, "lower_mark_eV": -5.8, "upper_mark_eV": -1.1}}, "states_at_the_fermi_level_per_eV_per_atom": 1.1, "mean_states_per_eV_per_atom_in_ranges_from_the_fermi_level": {"−1.5 to 0 eV": 1.2, "−0.3 to 0 eV": 1.1, "0 to 0.3 eV": 1.13, "0 to 1.5 eV": 0.73}, "shares_at_the_fermi_level_percent": {"Rh 4d": 73, "Pt 5d": 13, "Mn 3d": 8, "the rest": 6}, "states_at_the_fermi_level_per_eV_per_atom_of_its_element": {"Mn 3d": 0.45, "Rh 4d": 1.33, "Pt 5d": 0.7}}, "ground_state": {"method": "r²SCAN", "program": "our DFT code", "energy_above_hull_meV_per_atom": 77, "magnetic_order": "antiferromagnetic"}, "notes_on_the_results": {"notes": ["Within 1.5 eV of the Fermi level the density of states, per eV and atom and averaged over about 0.1 eV, is highest (1.37) at the lower end of that range. Within 1.5 eV of the Fermi level it is lowest (0.37) at +1.20 eV."]}, "run_times": {"this_property": ["Our DFT code, r²SCAN single point with density of states (20 atoms, 162 k-points, 1,122-point k-mesh for the density of states, spin-polarised): 3.9 min on 16 vCPUs (Intel Xeon)."]}}